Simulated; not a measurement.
{"formula": "Cs2Ba2NpO6", "space_group": "C2/m", "property": "Mössbauer parameters", "of": {"nucleus": "237Np"}, "method": {"name": "r²SCAN", "program": "dft", "known_error": "In our tests its isomer shifts missed 6 measured ones by 6 mm/s on average, of a range of 92."}, "notes": ["The parameters are for atoms at rest. They are calculated with harder PAW data than usual. Velocities are for the γ ray of 59.54 keV. They are calculated without the U, on the structure and in the magnetic order that r²SCAN+U gave. The coupling is eQVzz, for the ground level's tabulated quadrupole moment Q of +3886 mb (Stone, IAEA, INDC(NDS)-0833, 2021).", "The isomer shift is against NpAl₂, from the density at the nucleus by a straight line that is fitted to the measured shifts of 6 sites. So few sites, of which only one is in a metal, make the known error itself unsure. The one of Np(VI) was missed by 16 mm/s when it was left out of the fit. We haven't compared this nucleus's calculated couplings with measured ones.", "Spin–orbit coupling is left out, which can move the gradients at and beside Np. In our tests it moved some heavy elements' by next to nothing, and Bi's in Bi₂Se₃ by over half.", "The gradients are those of the magnetic state, whose order, uneven filling of the orbitals or slight distortion can give a site a gradient or an asymmetry that the structure's symmetry forbids.", "The line was fitted to shifts from −57 to +35 mm/s, so one outside that range may be further off.", "The remaining notes are on the crystal's structure and ground state.", "The ground state's moments on neptunium are the spins alone, without the orbital moments that spin–orbit coupling brings. The real moments on neptunium, and their order, may be quite different, or they may vanish.", "With spin–orbit coupling a gap in r²SCAN+U is usually too narrow, so it needn't be nearer the real one than the gap without.", "r²SCAN+U can choose the wrong magnetic order, or give one to a crystal that really has none."], "caution": "The crystal's structure or ground state is in some doubt; see the notes after the results.", "structure": {"cell": {"a": 6.688, "b": 11.178, "c": 7.176, "beta": 106.14}, "sites": [["Cs", "4g", 0, 0.1684, 0], ["Ba", "4h", 0, 0.3377, 0.5], ["Np", "2c", 0, 0, 0.5], ["O", "4i", 0.2031, 0, 0.3262], ["O", "8j", 0.1811, 0.1374, 0.6601]], "relaxed_in": "r²SCAN+U (U = 1 eV on Np)", "starting_structure": "a calculated one from the Alexandria database"}, "values": {"sites": {"Np": {"isomer_shift_mm_per_s": -59, "quadrupole_coupling_mm_per_s": null}}}, "ground_state": {"method": "r²SCAN+U", "program": "dft", "energy_above_hull_meV_per_atom": 28, "magnetic_order": "ferromagnetic", "kind_of_order_is_decided_in_this_method": false}, "notes_on_the_results": {"notes": ["At Np the calculation gives a quadrupole coupling eQVzz of +51.01 mm/s, from Vzz = +26.1 at 63° to its shortest bond (to O) and η = 0.41, with Vzz in 10²¹ V/m².", "No quadrupole coupling is given as a value, since the f shell may be partly filled, and this calculation can't be relied on for which of its orbitals are filled.", "No hyperfine field is given, since at Np it usually comes mostly from the 5f electrons' orbital moment, which needs spin–orbit coupling.", "The remaining notes are on the crystal's structure and ground state.", "The magnetic order is undecided, since the lowest states are too close to rank with confidence.", "The electrons with a U may settle in several states, and this is the lowest that a search found in this cell."]}, "run_times": {"this_property": ["r²SCAN single point (11 atoms, 32 k-points, spin-polarised): 44 s on 4 vCPUs (Intel Xeon).", "r²SCAN single point (11 atoms, 160 k-points, spin-polarised): 19 s on 16 vCPUs (Intel Xeon).", "r²SCAN single point with electric field gradients (11 atoms, 160 k-points, spin-polarised, 800 eV cutoff): 42 s on 16 vCPUs (Intel Xeon).", "Together these used 19 vCPU-minutes."]}}